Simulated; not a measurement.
{"material": "amorphous Ge₃₀S₄₉Te₂₁", "nominal_atomic_percent": {"Ge": 30.0, "S": 49.0, "Te": 21.0}, "how_its_cells_were_made": "A learned potential (a NEP) cooled 6 melts of about 100 atoms (starting temperature 1200 K) at 0.7 K/ps, under 0.3 GPa, and another, PET-MAD, annealed them. VASP, in r²SCAN+rVV10 without spin, then relaxed each glass's atoms and volume at 0 K. The melts were cooled under a load, which was chosen to bring six trial glasses near their measured densities. So fast a quench leaves more disorder than a real glass has, and the composition may really crystallise or unmix.", "cell": "Number 3 of 6. One cell's values scatter about the glass's.", "atoms_in_the_cell": {"Ge": 30, "S": 49, "Te": 21}, "structure": {"method": "A learned potential's quench, last relaxed in r²SCAN+rVV10 by our DFT code.", "cubic_cell_side_angstrom": 14.475, "positions_angstrom": {"Ge": [[14.19, 11.33, 11.88], [10.42, 9.95, 8.81], [1.01, 11.9, 5.4], [7.78, 1.43, 13.23], [2.81, 13.53, 7.02], [1.89, 6.67, 7.34], [10.98, 14.47, 3.51], [5.45, 5.61, 1.26], [4.81, 6.7, 7.96], [12.74, 3.64, 8.82], [10.34, 7.59, 0.17], [6.29, 12.91, 12.14], [10.73, 10.07, 12.35], [2.75, 12.83, 10.55], [9.62, 3.13, 10.95], [5.25, 1.55, 6.89], [13.45, 6.51, 6.68], [6.76, 1.39, 10.1], [12.6, 11.19, 3.53], [2.96, 4.65, 13.78], [1.55, 3.83, 3.3], [8.59, 0.35, 6.07], [8.29, 4.74, 13.99], [0.45, 4.27, 11.68], [11.23, 1.1, 6.78], [7.62, 7.98, 8.64], [8.2, 10.45, 0.23], [0.05, 2.92, 0.38], [12.91, 9.84, 6.52], [5.24, 3.48, 3.88]], "S": [[0.15, 12.48, 3.5], [0.38, 3.72, 9.51], [3.13, 1.2, 6.33], [6.51, 14.21, 6.64], [11.52, 12.76, 2.24], [9.85, 1.4, 12.33], [9.55, 2.39, 6.01], [3.43, 4.71, 4.13], [6.22, 3.27, 5.87], [12.65, 9.9, 8.72], [0.05, 7.13, 8.53], [3.25, 12.12, 5.35], [7.75, 2.79, 0.51], [8.47, 2.52, 9.16], [4.58, 3.7, 0.41], [8.51, 4.85, 11.79], [11.4, 4.4, 10.42], [4.09, 13.4, 12.3], [3.33, 8.36, 7.5], [9.78, 7.82, 9.15], [10.06, 5.38, 0.65], [8.75, 8.61, 1.38], [7.22, 13.89, 13.97], [1.28, 4.79, 0.88], [12.65, 1.48, 8.44], [0.66, 11.99, 13.8], [12.01, 7.91, 5.77], [9.95, 7.97, 12.46], [10.02, 11.25, 10.6], [13.37, 3.22, 12.96], [12.89, 9.54, 12.25], [0.6, 9.79, 5.99], [6.73, 4.87, 2.94], [2.4, 3.27, 12.13], [11.88, 11.61, 5.77], [12.51, 0.44, 5.1], [9.96, 13.95, 7.6], [8.89, 13.85, 4.12], [4.1, 13.04, 8.76], [7.3, 13.69, 10.27], [3.3, 5.04, 7.92], [0.62, 13.3, 7.14], [6.73, 6.33, 14.06], [10.21, 11.34, 14.1], [4.97, 2.09, 9.02], [4.91, 1.45, 2.94], [0.81, 6.23, 5.41], [6.12, 2.22, 12.03], [12.29, 4.6, 6.85]], "Te": [[1.69, 10.48, 10.37], [1.69, 0.86, 0.29], [6.8, 10.41, 8.45], [5.98, 6.8, 10.27], [2.51, 1.12, 2.95], [8.97, 10.78, 6.8], [3.26, 6.87, 12.47], [13.06, 3.14, 2.52], [6.91, 6.83, 6.42], [6.73, 10.34, 12.47], [13.06, 13.3, 10.69], [6.72, 9.8, 4.07], [1.64, 9.84, 14.29], [0.94, 0.2, 11.05], [3.97, 7.78, 1.44], [6.75, 11.66, 2.07], [14.16, 9.4, 1.8], [4.2, 8.62, 4.0], [10.67, 2.03, 1.92], [0.51, 6.81, 12.35], [12.71, 7.19, 1.19]]}}, "density": {"method": "The volume that VASP's r²SCAN+rVV10 gave after the learned potential's quench.", "known_error": "It was about 4% under the measured density in 32 chalcogenide glasses and films.", "g_per_cm3": 3.52}, "thermal_conductivity": {"method": "Calculated by the harmonic theory of Allen and Feldman, in r²SCAN+rVV10 without spin, by our plane-wave PAW DFT code. That relaxed the cell's atoms again at its volume, to 0.003 eV/Å, and found its force constants by perturbation theory, at 300 eV and Γ. They were interpolated to 4×4×4 wavevectors, with the long-ranged forces of the Born charges. A mode's diffusivity sums its couplings to the others by the heat flux, and we gave that sum's delta function a Gaussian's standard deviation of 0.52 meV, which is four spacings of the lower half of the modes. The modes have Bose–Einstein statistics, and the structure is frozen at every temperature. Anharmonicity, the long free paths of sound waves, any electrons' heat and a film's interfaces are left out.", "known_error": "It usually reads low, and it failed its check on changes. For about 35 chalcogenide glasses and films at room temperature, it gave a median of about 0.75 of the measured value, and 0.6 to 1.15 for eight in ten. Most bulk selenides read about 0.7, as did Ge₂Sb₂Te₅, the best-measured film, while one laboratory's films and two Te-rich glasses mostly read high. It followed the changes among bulk Ge–Ga–Se glasses, but among like tellurides it did worse than assuming none. Other temperatures are unchecked, and many such glasses soften or crystallise below 600 K.", "at_300_k_w_per_m_k": 0.163, "along_x_y_and_z_at_300_k_w_per_m_k": [0.195, 0.145, 0.149], "by_temperature_w_per_m_k": {"100 K": 0.133, "150 K": 0.148, "200 K": 0.156, "250 K": 0.16, "300 K": 0.163, "400 K": 0.166, "500 K": 0.167, "600 K": 0.168}}, "dielectric_response": {"method": "Perturbation theory in r²SCAN+rVV10 by our DFT code, on one shifted k-point, with the ions' part from the harmonic modes at Γ. One soft mode can dominate that part in a cell.", "known_error": "These weren't checked against measurements, and defect levels in a quenched cell's gap can inflate them. In 99 chalcogenide cells the electronic constant was a median 6% above that of a method in VASP, and the static one 9%.", "electronic_dielectric_constant": 6.14, "static_dielectric_constant": 9.07, "mean_born_charges_e": {"Ge": 2.53, "S": -1.5, "Te": -0.12}}, "run_times": ["r²SCAN+rVV10 relaxation, perturbation theory with a field and Allen–Feldman sums in our DFT code (100 atoms): 691 s on 16 vCPUs (AMD EPYC)."]}